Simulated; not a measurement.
{"formula": "Sr6RhPt", "space_group": "P-31c", "property": "plasma frequency and Fermi velocity", "method": {"name": "r²SCAN", "program": "The DFT code and BoltzTraP2 26.3.1", "known_error": "In our tests on 28 metals, its plasma frequencies missed the measured ones by 13% in the median and were mostly too high, most of all in the magnets Fe and FeSn, at 1.7 and 2.6 times the measured."}, "notes": ["BoltzTraP2 interpolated the bands from 767 irreducible k-points. The sums over the Fermi surface are at 300 K, without spin–orbit coupling. The plasma frequency is Drude's, unscreened. All electrons are taken to have one mean free path λ, which isn't calculated. Correlations that make electrons heavier are left out."], "structure": {"cell": {"a": 7.366, "c": 14.195}, "sites": [["Sr", "12i", 0.0112, 0.3319, 0.123], ["Rh", "2b", 0, 0, 0], ["Pt", "2c", "1/3", "2/3", 0.25]], "relaxed_in": "r²SCAN", "starting_structure": "a calculated one from the Alexandria database"}, "values": {"plasma_frequency_eV": 1.96, "rms_fermi_velocity_1e5_m_per_s": 3.15, "resistivity_times_mean_free_path_1e-16_ohm_m2": 42.7, "lowest_plasma_frequency_eV": 1.86, "highest_plasma_frequency_eV": 2.15, "resistivity_times_mean_free_path_along_best_axis_1e-16_ohm_m2": 34.8, "resistivity_times_mean_free_path_along_worst_axis_1e-16_ohm_m2": 48.1}, "ground_state": {"method": "r²SCAN", "program": "dft", "energy_above_hull_meV_per_atom": 1, "magnetic_order": "none"}, "notes_on_the_results": {"notes": ["The plasma frequency is 1.86 eV in the ab plane and 2.15 along c, with a root mean square of 1.96. On their own k-mesh, these sums have 0.62 states per eV and atom at the Fermi level.", "The resistivity times λ is 48.1 × 10⁻¹⁶ Ω m² in the ab plane and 34.8 along c, with a harmonic mean of 42.7."]}, "run_times": {"this_property": ["r²SCAN single point with band energies, 9 runs (16 atoms, 75 k-points): from 12 s (bands at 24 k-points) to 2.5 min (bands at 767 k-points) on 16 vCPUs (AMD EPYC), summing to 7.7 min.", "BoltzTraP2, band interpolation and Boltzmann transport, 5 runs (16 atoms, 10 bands): from 3 s (24 irreducible k-points) to 7 s (767 irreducible k-points) on 4 vCPUs (AMD EPYC), summing to 20 s.", "Together these used 2.1 vCPU-hours."]}}